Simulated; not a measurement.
{"material": "Hf0.5Zr0.5O2 with Ni on 9.38% of the cation sites and compensating vacancies on 4.69% of the O sites, stress-free", "wanted": "its permittivity, stiffness and piezoelectric constants", "series": ["Hf0.5Zr0.5O2 with 3 X on cation sites and 3 anion vacancies, in a cell of 32 formula units, stress-free: the element X changes", "Hf0.5Zr0.5O2 with n Ni on cation sites and n anion vacancies, in a cell of 32 formula units, stress-free: the number n changes", "Fluorite oxides with 3 Ni on cation sites and 3 anion vacancies, in a cell of 32 formula units, stress-free: the host changes"], "method": "Plane-wave PAW DFT in our DFT code, at 0 K, in a neutral periodic cell of 32 formula units, Zr15Hf14Ni3O61, with a smooth cutoff centred at 570 eV (510 in HSE06). Structures were searched with the learned potential PET-MAD, and relaxed on the forces of r²SCAN+rVV10. The cations are in one fixed quasi-random arrangement. Vacancies and guest anions are on the lowest sites that a search of each stress-free phase found. The search for the tetragonal phase leans against forms in which Hf and Zr lose their eighth bond, so such a form can lie lower. The cell's edges are relaxed and its angles held, but for the monoclinic one. The moments of Ni start high and parallel, and there is no Hubbard U. Values in r²SCAN, PBEsol, LDA and HSE06 are each relaxed again in that functional, on its own lattice. Gaps are between the last filled and the first empty level on four k-points that include Γ, after a search for lower electronic states. Optical permittivities and Born charges are by perturbation theory, on k-points that our DFT code refines. The ions' harmonic response, the stiffness and the Berry phases are by finite differences on the k-point (¼, ¼, ¼), and in HSE06 on those four points.", "definitions": "Permittivities are relative and at fixed strain, stiffnesses are at fixed field, and piezoelectric constants are the proper ones. All are those of one domain, with no part from moving walls, hopping defects or a change of phase. Axes 1, 2 and 3 are x, y and z, which lie along or near each cell's a, b and c. In the polar phase a is the long axis, and c points along the polarisation as counted from the fluorite structure. The tetragonal phase has a cell like the fluorite's, and its fourfold axis is that of its largest shift, which is usually a. d33f is along c, with the plane across it clamped. A mean is a third of the trace. The effective polar frequency is that at which one vibration with all the Born charges' strength would give the ions' part of the permittivity. The shifts are means along axis 3, for a field or a strain along it, and linearity is tested only there. Coordinations are Hoppe's effective ones.", "known_errors": ["Mean errors of r²SCAN+rVV10 against measurements at room temperature, with marks that were set beforehand: monoclinic and polar fluorites' static permittivity, 17% on 4 values (mark 25%); bulk yttria-stabilised zirconia's static permittivity, 21% on 4 values (mark 20%) and 44% on 1 change with doping, which misses; doped tetragonal and cubic films' static permittivity, 41% on 6 values (mark 25%), which misses; yttria-stabilised zirconia's optical permittivity, 9% on 1 value (mark 10%).", "For HfO2 and its alloys alone, the sizes were off by these amounts: static permittivity −31 to +145% (8 values).", "For ZrO2 and its alloys alone, the sizes were off by these amounts: static permittivity −11 to +27% (6 values); optical permittivity +9% (1 value).", "Laboratories differ by up to about half on these permittivities. Stiffnesses, piezoelectric constants, strained films and uncompensated vacancies weren't checked against measurements.", "Against denser k-meshes, in one or two doped cells, the semilocal permittivities, stiffnesses and e33 moved by 0.2% at most, and the shears' e by under 2%, but the one k-point splits tetragonal HfO2's two equal principal values by up to 6%.", "In 16 polar cells VASP, along our DFT code's patterns of shifts, differed on average by 2.9% in the ions' part of ε33, 3.7% in e33 and 0.6% in C33.", "In 3 doped hafnias, the standard deviation between two or three quasi-random arrangements was 0 to 2% in the monoclinic phase's mean static permittivity, 1 to 5% in the polar one's, 18 to 39% in the tetragonal one's and 7 to 43% in e33.", "In 5 doped zirconias, the standard deviation between two or three quasi-random arrangements was 0 to 1% in the monoclinic phase's mean static permittivity, 1 to 10% in the polar one's, 2 to 7% in the tetragonal one's and 3 to 32% in e33."], "doubts": ["Some of these results are doubtful; see the notes after them."], "phases": {"polar orthorhombic (Pca2₁)": {"mean_static_permittivity": {"r²SCAN+rVV10": 22.9, "r²SCAN": 23.4, "PBEsol": 23.9, "HSE06": 22.9}, "static_permittivity_11_22_33": {"r²SCAN+rVV10": [19.4, 23.5, 25.8], "r²SCAN": [19.8, 24.3, 26.2], "PBEsol": [20.6, 25.3, 25.8], "HSE06": [19.1, 23.6, 25.9]}, "mean_optical_permittivity": {"r²SCAN+rVV10": 4.86, "r²SCAN": 4.83, "PBEsol": 5.46, "HSE06": 4.47}, "e33_C_per_m2": {"r²SCAN+rVV10": -1.04, "r²SCAN": -0.83, "PBEsol": -0.87, "HSE06": -0.66}, "e31_C_per_m2": {"r²SCAN+rVV10": -0.24, "r²SCAN": -0.52, "PBEsol": -0.31, "HSE06": -0.48}, "e32_C_per_m2": {"r²SCAN+rVV10": -0.93, "r²SCAN": -0.82, "PBEsol": -0.71, "HSE06": -0.7}, "e15_C_per_m2": {"r²SCAN+rVV10": 0.08, "r²SCAN": 0.02, "PBEsol": 0.04, "HSE06": 0.03}, "e24_C_per_m2": {"r²SCAN+rVV10": 0.92, "r²SCAN": 0.93, "PBEsol": 1.0, "HSE06": 0.93}, "d33_pm_per_V": {"r²SCAN+rVV10": -2.4, "r²SCAN": -1.6, "PBEsol": -2.1, "HSE06": -1.0}, "d31_pm_per_V": {"r²SCAN+rVV10": 1.3, "r²SCAN": -0.3, "PBEsol": 0.5, "HSE06": -0.5}, "d32_pm_per_V": {"r²SCAN+rVV10": -2.3, "r²SCAN": -1.7, "PBEsol": -1.6, "HSE06": -1.4}, "d15_pm_per_V": {"r²SCAN+rVV10": 1.6, "r²SCAN": 0.5, "PBEsol": 0.9, "HSE06": 0.6}, "d24_pm_per_V": {"r²SCAN+rVV10": 15.2, "r²SCAN": 16.3, "PBEsol": 19.3, "HSE06": 16.8}, "d33f_pm_per_V": {"r²SCAN+rVV10": -2.83, "r²SCAN": -2.32, "PBEsol": -2.61, "HSE06": -1.81}, "C11_C22_C33_GPa": {"r²SCAN+rVV10": [336, 357, 355], "r²SCAN": [324, 351, 353], "PBEsol": [323, 331, 332], "HSE06": [320, 358, 360]}, "C23_C13_C12_GPa": {"r²SCAN+rVV10": [123, 111, 140], "r²SCAN": [118, 103, 130], "PBEsol": [115, 108, 131], "HSE06": [116, 97, 124]}, "C44_C55_C66_GPa": {"r²SCAN+rVV10": [66, 68, 90], "r²SCAN": [64, 66, 84], "PBEsol": [59, 67, 81], "HSE06": [65, 65, 81]}, "Hill_bulk_and_shear_moduli_GPa": {"r²SCAN+rVV10": [199, 87], "r²SCAN": [192, 84], "PBEsol": [187, 80], "HSE06": [189, 84]}, "gap_eV": {"r²SCAN+rVV10": 1.88, "r²SCAN": 1.93, "PBEsol": 0.39, "HSE06": 4.08}, "lattice_constants_A": {"r²SCAN+rVV10": [5.211, 5.034, 5.064], "r²SCAN": [5.228, 5.047, 5.079], "PBEsol": [5.206, 5.026, 5.055], "HSE06": [5.219, 5.044, 5.075]}, "what_explains_them_in_r²SCAN+rVV10": {"volume_per_cation_site_A3": 33.21, "density_g_per_cm3": 7.843, "by_element": {"Ni": {"coordination": 4.9, "bond_A": 2.052, "bader_charge_e": 1.3, "mean_born_charge_e": 2.15, "shift_against_O_pm_per_MV_per_cm": 0.8, "shift_against_O_pm_per_percent_of_strain": -0.57}, "Hf": {"coordination": 6.4, "bond_A": 2.114, "bader_charge_e": 2.71, "mean_born_charge_e": 5.16, "shift_against_O_pm_per_MV_per_cm": 0.93, "shift_against_O_pm_per_percent_of_strain": -0.89}, "Zr": {"coordination": 6.6, "bond_A": 2.139, "bader_charge_e": 2.69, "mean_born_charge_e": 5.3, "shift_against_O_pm_per_MV_per_cm": 0.91, "shift_against_O_pm_per_percent_of_strain": -0.79}, "O": {"coordination": 3.4, "bond_A": 2.121, "bader_charge_e": -1.35, "mean_born_charge_e": -2.59}}, "largest_shear_stress_that_the_held_shape_leaves_GPa": 1.1, "anions'_mean_polar_shift_A": 0.237, "moment_muB": 6.0, "vacancies'_and_guest_anions'_sites": [{"what": "anion vacancy", "bonded_sites": ["Hf", "Hf", "Ni"], "nearest_dopant_A": 2.2, "nearest_vacancy_A": 2.8}, {"what": "anion vacancy", "bonded_sites": ["Hf", "Ni", "Zr"], "nearest_dopant_A": 2.0, "nearest_vacancy_A": 3.0}, {"what": "anion vacancy", "bonded_sites": ["Hf", "Hf", "Ni", "Ni"], "nearest_dopant_A": 2.1, "nearest_vacancy_A": 2.8}], "effective_polar_frequency_per_cm": 299, "ions'_part_of_the_permittivity_33": {"linear": 21.0, "between fields of ±1 MV/cm": 21.0}, "with_the_ions_clamped": {"e33_C_per_m2": 0.52, "C33_GPa": 422}, "ions'_part_of_e33_C_per_m2": {"linear": -1.56, "between strains of ±0.5%": -1.56}}}, "tetragonal (P4₂/nmc)": {"mean_static_permittivity": {"r²SCAN+rVV10": 31.0, "r²SCAN": 27.1, "HSE06": 26.0}, "static_permittivity's_principal_values": {"r²SCAN+rVV10": [20.2, 30.8, 41.8], "r²SCAN": [20.4, 30.0, 31.1], "HSE06": [19.8, 28.1, 30.2]}, "mean_optical_permittivity": {"r²SCAN+rVV10": 4.9, "r²SCAN": 4.86, "PBEsol": 5.45, "HSE06": 4.5}, "Hill_bulk_and_shear_moduli_GPa": {"r²SCAN+rVV10": [199, 75]}, "gap_eV": {"r²SCAN+rVV10": 2.76, "r²SCAN": 2.64, "PBEsol": 1.14, "HSE06": 4.74}, "lattice_constants_A": {"r²SCAN+rVV10": [5.051, 5.056, 5.12], "r²SCAN": [5.065, 5.068, 5.14], "PBEsol": [5.044, 5.047, 5.114], "HSE06": [5.065, 5.063, 5.132]}, "share_of_Hf_and_Zr_with_eight_bonds_of_those_that_vacancies_allow": {"r²SCAN+rVV10": 0.61, "r²SCAN": 0.44, "PBEsol": 0.61, "HSE06": 0.5}, "no_value": {"PBEsol": "It has a vibration that is unstable or too flat to judge, so nothing is given in which the ions move."}, "what_explains_them_in_r²SCAN+rVV10": {"volume_per_cation_site_A3": 32.69, "density_g_per_cm3": 7.967, "by_element": {"Ni": {"coordination": 5.3, "bond_A": 2.073, "bader_charge_e": 1.32, "mean_born_charge_e": 2.17, "shift_against_O_pm_per_MV_per_cm": 0.46}, "Hf": {"coordination": 6.7, "bond_A": 2.129, "bader_charge_e": 2.72, "mean_born_charge_e": 5.18, "shift_against_O_pm_per_MV_per_cm": 0.66}, "Zr": {"coordination": 6.7, "bond_A": 2.152, "bader_charge_e": 2.68, "mean_born_charge_e": 5.28, "shift_against_O_pm_per_MV_per_cm": 0.6}, "O": {"coordination": 3.5, "bond_A": 2.138, "bader_charge_e": -1.35, "mean_born_charge_e": -2.6}}, "largest_shear_stress_that_the_held_shape_leaves_GPa": 0.6, "anions'_mean_tetragonal_shift_along_a_b_c_A": [0.03, 0.01, 0.2], "moment_muB": 6.0, "vacancies'_and_guest_anions'_sites": [{"what": "anion vacancy", "bonded_sites": ["Hf", "Hf", "Zr", "Zr"], "nearest_dopant_A": 4.0, "nearest_vacancy_A": 5.2}, {"what": "anion vacancy", "bonded_sites": ["Hf", "Hf", "Ni", "Zr"], "nearest_dopant_A": 2.1, "nearest_vacancy_A": 5.2}, {"what": "anion vacancy", "bonded_sites": ["Hf", "Hf", "Ni", "Zr"], "nearest_dopant_A": 2.1, "nearest_vacancy_A": 5.7}], "effective_polar_frequency_per_cm": 248, "ions'_part_of_the_permittivity_33": {"linear": 15.8, "between fields of ±1 MV/cm": 15.9}}}, "monoclinic (P2₁/c)": {"mean_static_permittivity": {"r²SCAN+rVV10": 17.6, "r²SCAN": 18.0, "PBEsol": 18.8, "HSE06": 17.5}, "static_permittivity's_principal_values": {"r²SCAN+rVV10": [15.0, 18.3, 19.4], "r²SCAN": [15.5, 18.8, 19.9], "PBEsol": [16.1, 19.6, 20.6], "HSE06": [15.2, 18.1, 19.1]}, "mean_optical_permittivity": {"r²SCAN+rVV10": 4.67, "r²SCAN": 4.64, "PBEsol": 5.2, "HSE06": 4.29}, "Hill_bulk_and_shear_moduli_GPa": {"r²SCAN+rVV10": [197, 86]}, "gap_eV": {"r²SCAN+rVV10": 2.12, "r²SCAN": 2.18, "PBEsol": 0.55, "HSE06": 4.36}, "lattice_constants_A": {"r²SCAN+rVV10": [5.294, 5.125, 5.161], "r²SCAN": [5.314, 5.144, 5.168], "PBEsol": [5.291, 5.121, 5.154], "HSE06": [5.308, 5.147, 5.159]}, "what_explains_them_in_r²SCAN+rVV10": {"angles_deg": [90.0, 90.0, 99.5], "volume_per_cation_site_A3": 34.53, "density_g_per_cm3": 7.542, "by_element": {"Ni": {"coordination": 5.1, "bond_A": 2.055, "bader_charge_e": 1.3, "mean_born_charge_e": 2.11, "shift_against_O_pm_per_MV_per_cm": 0.59}, "Hf": {"coordination": 6.5, "bond_A": 2.117, "bader_charge_e": 2.71, "mean_born_charge_e": 5.12, "shift_against_O_pm_per_MV_per_cm": 0.53}, "Zr": {"coordination": 6.4, "bond_A": 2.124, "bader_charge_e": 2.67, "mean_born_charge_e": 5.19, "shift_against_O_pm_per_MV_per_cm": 0.52}, "O": {"coordination": 3.4, "bond_A": 2.117, "bader_charge_e": -1.34, "mean_born_charge_e": -2.55}}, "largest_shear_stress_that_the_held_shape_leaves_GPa": 1.0, "moment_muB": 6.0, "vacancies'_and_guest_anions'_sites": [{"what": "anion vacancy", "bonded_sites": ["Hf", "Ni", "Zr"], "nearest_dopant_A": 2.1, "nearest_vacancy_A": 2.8}, {"what": "anion vacancy", "bonded_sites": ["Hf", "Ni", "Zr"], "nearest_dopant_A": 2.0, "nearest_vacancy_A": 2.8}, {"what": "anion vacancy", "bonded_sites": ["Hf", "Ni", "Zr"], "nearest_dopant_A": 2.1, "nearest_vacancy_A": 6.4}], "effective_polar_frequency_per_cm": 346, "ions'_part_of_the_permittivity_33": {"linear": 13.7, "between fields of ±1 MV/cm": 13.7}}}}, "changes": {"from": "Hf0.5Zr0.5O2, stress-free", "the polar phase's mean static permittivity": {"r²SCAN+rVV10": 0.0, "r²SCAN": -0.2, "PBEsol": -0.3, "HSE06": 0.2, "methods_agree_on_the_sign": "too close to tell"}, "the polar phase's e33, in C/m²": {"r²SCAN+rVV10": 0.48, "r²SCAN": 0.54, "PBEsol": 0.57, "HSE06": 0.69, "methods_agree_on_the_sign": "yes"}, "the polar phase's d33 with its plane clamped, in pm/V": {"r²SCAN+rVV10": 1.05, "r²SCAN": 1.16, "PBEsol": 1.21, "HSE06": 1.51, "methods_agree_on_the_sign": "yes"}, "the tetragonal phase's mean static permittivity": {"r²SCAN+rVV10": -29.2, "r²SCAN": -50.2, "HSE06": -36.9, "methods_agree_on_the_sign": "yes"}, "the monoclinic phase's mean static permittivity": {"r²SCAN+rVV10": -0.9, "r²SCAN": -0.8, "PBEsol": -0.6, "HSE06": -0.6, "methods_agree_on_the_sign": "yes"}}, "r²SCAN+rVV10_structure_of_the_polar_phase": {"cell_A": [[10.423, 0.0, 0.0], [0.0, 10.067, 0.0], [0.0, 0.0, 10.127]], "fractional_positions": {"Ni": "0.9762 0.0105 0.9748; 0.7692 0.4831 0.7634; 0.4603 0.4873 0.4793", "Hf": "0.9846 0.9911 0.5075; 0.0187 0.7621 0.2549; 0.9970 0.4845 0.4927; 0.0148 0.2646 0.7470; 0.7299 0.7729 0.5002; 0.7425 0.2522 0.4876; 0.5082 0.7539 0.7386; 0.5171 0.7562 0.2492; 0.4867 0.4903 0.0031; 0.5081 0.2548 0.7568; 0.2676 0.9880 0.2496; 0.2325 0.7605 0.0034; 0.2315 0.7582 0.5056; 0.2314 0.2536 0.9994", "Zr": "0.0122 0.7598 0.7627; 0.9817 0.4892 0.9990; 0.0188 0.2475 0.2395; 0.7657 0.9898 0.7530; 0.7742 0.9920 0.2473; 0.7502 0.7625 0.0138; 0.7630 0.4922 0.2587; 0.7371 0.2559 0.0019; 0.4887 0.9880 0.9995; 0.4818 0.0010 0.5020; 0.5147 0.2640 0.2546; 0.2584 0.9890 0.7597; 0.2742 0.4928 0.7503; 0.2653 0.4932 0.2455; 0.2379 0.2588 0.4992", "O": "0.8667 0.8636 0.8809; 0.8770 0.8453 0.6279; 0.8703 0.8595 0.3824; 0.8803 0.8464 0.1376; 0.9044 0.6044 0.8323; 0.9213 0.6006 0.3463; 0.8183 0.5895 0.0844; 0.8707 0.3471 0.8723; 0.8654 0.3849 0.6176; 0.8720 0.3548 0.3708; 0.8834 0.3580 0.1250; 0.9340 0.0905 0.7953; 0.8117 0.0832 0.5660; 0.9355 0.0899 0.3283; 0.8221 0.0927 0.0728; 0.6195 0.8580 0.8695; 0.6226 0.9005 0.6206; 0.6184 0.8949 0.3763; 0.6366 0.8958 0.1238; 0.6563 0.6429 0.6441; 0.6776 0.6581 0.3399; 0.5770 0.6560 0.0721; 0.6165 0.3962 0.8610; 0.6182 0.3944 0.3971; 0.6330 0.3942 0.1285; 0.6751 0.1478 0.8302; 0.5736 0.1800 0.5761; 0.6868 0.1630 0.3172; 0.5658 0.1593 0.0723; 0.3655 0.8528 0.8757; 0.3811 0.8588 0.6258; 0.3675 0.8539 0.3782; 0.3900 0.8540 0.1251; 0.4425 0.5928 0.8288; 0.3374 0.6056 0.5810; 0.4339 0.5895 0.3077; 0.3201 0.5898 0.0665; 0.3675 0.3553 0.8769; 0.3917 0.3586 0.6273; 0.3634 0.3557 0.3708; 0.3839 0.3526 0.1231; 0.4317 0.0864 0.8208; 0.3161 0.0914 0.5734; 0.4373 0.0911 0.3226; 0.3190 0.0845 0.0677; 0.1166 0.8970 0.8847; 0.1289 0.8942 0.6304; 0.1175 0.8956 0.3830; 0.1449 0.8779 0.1407; 0.1790 0.6582 0.8246; 0.0606 0.6541 0.5798; 0.1780 0.6522 0.3367; 0.0683 0.6520 0.0812; 0.1167 0.3983 0.8711; 0.1383 0.3972 0.6223; 0.1172 0.3906 0.3697; 0.1355 0.3909 0.1206; 0.1822 0.1665 0.8144; 0.0594 0.1701 0.5632; 0.1880 0.1569 0.3186; 0.0702 0.1561 0.0656"}}, "notes_on_the_results": {"doubts": ["In PBEsol the polar phase's gap is under 0.6 eV, where a functional's error in the gap can weigh heavily on the responses.", "In every method the tetragonal cell has distorted with the cell's own period, and only 44 to 61% of the Hf and Zr that could have eight bonds keep them. That can halve its permittivity.", "The tetragonal phase's atoms moved further after its cell was relaxed, which leaves a stress of 0.5 GPa in r²SCAN.", "In PBEsol the monoclinic phase's gap is under 0.6 eV, where a functional's error in the gap can weigh heavily on the responses."]}, "run_times": ["one phase's search with PET-MAD, and its r²SCAN+rVV10 relaxations in our DFT code, 6 runs (93 atoms): 1,688 to 7,701 s each on 8 vCPUs (AMD EPYC).", "r²SCAN+rVV10 relaxations and responses to fields and strains, for 3 phases, in our DFT code (93 atoms): 592 s on one H200.", "the phases relaxed again in r²SCAN, in our DFT code, with steps from PET-MAD (93 atoms): 917 s on 8 vCPUs (AMD EPYC).", "r²SCAN relaxations and responses to fields and strains, for 3 phases, in our DFT code (93 atoms): 403 s on one H200.", "the phases relaxed again in PBEsol, in our DFT code, with steps from PET-MAD (93 atoms): 501 s on 8 vCPUs (AMD EPYC).", "PBEsol relaxations and responses to fields and strains, for 3 phases, in our DFT code (93 atoms): 225 s on one H200.", "the phases relaxed again in LDA, in our DFT code, with steps from PET-MAD (93 atoms): 500 s on 8 vCPUs (AMD EPYC).", "LDA relaxations and responses to fields and strains, for 3 phases, in our DFT code (93 atoms): 80 s on one H200.", "HSE06 relaxations and responses to fields and strains, for 3 phases, in our DFT code (93 atoms): 1,646 s on one H200."]}